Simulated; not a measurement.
{"series": "The hops that limit the travel of guests with a vacancy of N in wurtzite GaN, at the charge +1", "what_changes": "the guest", "about": "These values are gathered from the members' own records, and the series may have further members that aren't given here. A pair of members is compared in the methods that have both. The methods disagree on it if two put it in opposite orders, each by more than any stated margin, and it's otherwise too close to tell if one is within that margin. Signs are counted likewise. A percentage is null where the mean size is within the margin. Agreement between methods doesn't show that they're right.", "quantities": [{"quantity": "the migration volume, in Å³", "methods_and_checks": ["Plane-wave PAW DFT, from supercells' stresses, with each method on its own lattice. This kind missed its check against measurements. The main methods missed five measured migration volumes, all small, by 93% of their mean size on average. Only one was in a host with a gap, germanium, where r²SCAN has the right sign but over twice the size. No saddle's anisotropy was checked. A migration volume can depend on the supercell's size, mostly in oxides and Ge. In r²SCAN a larger supercell changed 13 of 77 migration volumes by over 10% and 0.5 Å³, with a median of 19% among those. Ten of them were among the 32 in oxides, and two among the five in Ge."], "members": [{"member": "As on a site of N paired with a vacancy of N", "note": "The atom that moves most is N.", "r²SCAN": 4.2, "HSE06": 4.5, "PBEsol": 4.2}, {"member": "P on a site of N paired with a vacancy of N", "note": "The atom that moves most is N.", "r²SCAN": 2.7, "HSE06": 2.8, "DD-r²SCAN": 2.7}], "agreement": {"margin": 0.7, "all methods": {"on_each_member's_sign": {"agree": 2, "disagree": 0}, "on_each_pair's_order": {"agree": 1, "disagree": 0}}, "HSE06 against r²SCAN": {"on_each_member's_sign": {"agree": 2, "disagree": 0}, "on_each_pair's_order": {"agree": 1, "disagree": 0}, "mean_difference": 0.2, "mean_absolute_difference_as_percent_of_the_mean_size": 5.8, "mean_absolute_difference_in_changes_between_members_as_percent_of_their_mean_size": 13.3}}}]}